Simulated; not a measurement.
{"formula": "InVSe3", "space_group": "P2_1/m", "property": "a calculation that gave no result", "of": {"calculation": "the electrons' response", "settings": {"functional": "hse06"}}, "method": {"name": "the electrons' response in HSE06, for the crystal as relaxed in r²SCAN", "program": "dft"}, "notes": ["The remaining notes are on the crystal's structure and ground state.", "r²SCAN can choose the wrong magnetic order, or give one to a crystal that really has none."], "caution": "The crystal's structure or ground state is in some doubt; see the notes after the results.", "structure": {"cell": {"a": 6.89, "b": 3.898, "c": 9.008, "beta": 94.38}, "sites": [["In", "2e", 0.1764, 0.25, 0.3993], ["V", "2e", 0.4213, 0.25, 0.8682], ["Se", "2e", 0.0687, 0.25, 0.6803], ["Se", "2e", 0.5203, 0.25, 0.3194], ["Se", "2e", 0.7379, 0.25, 0.9958]], "relaxed_in": "r²SCAN", "starting_structure": "a calculated one from the Alexandria database"}, "ground_state": {"method": "r²SCAN", "program": "dft", "energy_above_hull_meV_per_atom": 54, "magnetic_order": "antiferromagnetic"}, "notes_on_the_results": {"notes": ["The electrons, or their response, did not reach self-consistency.", "The remaining notes are on the crystal's structure and ground state.", "Without a U, the gap in r²SCAN of a compound with moments on an open d shell can be several times too narrow."]}, "run_times": {"this_calculation": ["HSE06 single point (20 atoms, 18 k-points, spin-polarised): 2.2 min on 16 vCPUs (Intel Xeon).", "HSE06 DFPT permittivity and Born charges with their ground state, stopped by an error, 2 runs (20 atoms, 18 k-points, spin-polarised): 37 to 45 min each on 32 vCPUs (Intel Xeon).", "Together these used 45 vCPU-hours."]}}